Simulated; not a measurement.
{"material": "amorphous SiO₂/largely crystalline HfO₂ with an oxide layer of 75% Sr and 25% In", "family": "dipole layers between amorphous silica and largely crystalline hafnia", "design": {"dopant": "Sr", "codopant": "In", "share": 25}, "added_cations_1e14_per_cm2": {"In": 1.81, "Sr": 5.44}, "method": "Learned potentials made this structure. NEP89 quenched the two films, and PET-MAD relaxed them, and then, with every mass set to 25 u, melted the middle of the stack at 5000 K, held it at 3200 K for 4.5 ps, cooled it to 1400 K in 9 ps and then to 100 K, and relaxed it. r²SCAN at 500 eV (PAW, Γ point, dipole correction) then relaxed it for up to 12 steps, towards 0.12 eV/Å. Atoms tagged 0 stayed where the potentials put them, and those tagged 2 moved as one body. The undoped stacks' and crystalline oxides' values were calculated beforehand in the DFT code, with the same PAW files. A threshold shift is the vacuum step of a blank, which is the same stack with a layer of HfO₂, less this stack's.", "check_against_measurements": "This method missed its check: for six elements, differences between mean shifts were 0.32 V off, where 0.25 was allowed and predicting no change gives 0.44. That supports a large change's direction, and not its size. The other quantities are unchecked. No measured shift was compared for In. Measured with Sr alone, in other stacks: the most negative of five caps of unknown dose (Kirsch et al., Applied Physics Letters, 2008), whose shifts were 0.25 to 0.6 V in size (Sivasubramani et al., VLSI Symposium 2007).", "limits": "There is no silicon channel, gate metal or fixed charge, and the layer was put at the interface by hand. The potentials have no explicit long-range electrostatics. PET-MAD's energies favour large dipoles more than r²SCAN's do, so it probably exaggerates differences between layers. The slab's free faces can set its gap. The melt's height is fixed by an assumed volume for each oxide, which the added thickness mostly repeats.", "note": "This is one small glass. Its step scatters from glass to glass by 0.6 to 1.2 V, depending on the layer, so only the mean of many is a prediction. A state's shares are as the DFT code divides it among the atoms, and another division would give other shares.", "zero_of_the_shifts": "The blank only adds HfO₂ to HfO₂, which should shift nothing, yet its vacuum step lies 0.26 ± 0.05 V from that of the stack with no layer, for an unknown cause. So the zero of these shifts is unsure by about that much, and those from the blank were mostly more negative than the measured ones.", "threshold_shift_of_all_cells_V": {"mean": -1.067, "standard_error": 0.08, "cells": 127, "mean_from_the_stack_with_no_layer": -0.805}, "r2SCAN": {"vacuum_step_hafnia_less_silica_eV": -0.433, "slab_gap_eV": 3.85, "highest_filled_state_shares": {"O": 0.96, "Si": 0.0, "Hf": 0.04, "In": 0.0, "Sr": 0.0}, "lowest_empty_state_shares": {"O": 0.63, "Si": 0.08, "Hf": 0.06, "In": 0.12, "Sr": 0.11}, "threshold_shift_V": -1.06, "largest_force_left_eV_per_angstrom": 0.099, "dopants": {"In": {"effective_coordination_number": 4.11, "oxygen_bond_angstrom": 2.074, "share_of_its_oxygens_on_Si": 0.5, "share_of_its_oxygens_on_Hf": 0.5}, "Sr": {"effective_coordination_number": 5.18, "oxygen_bond_angstrom": 2.531, "share_of_its_oxygens_on_Si": 0.63, "share_of_its_oxygens_on_Hf": 0.48}}, "Si_O_Si_bridges": 42, "oxygens_on_one_Si": 13, "O_O_bonds": 0}, "HSE06_on_that_structure": {"vacuum_step_hafnia_less_silica_eV": -0.546, "slab_gap_eV": 4.925}, "structure_from_the_learned_potentials": {"cell_angstrom": [10.5, 10.5, 29.0], "elements": "O Si Si O O Si Si O O Si O O Si O O O O O Si O O O O O O O O O Si O O Si O O O Si Si O O O Si O O O Si O O Si O O Si Si Si O Si O O O O Si O O Si Si Si O Si Si O O O O Hf Hf O Hf Hf O O O Hf Hf O O O O O O O O O O Hf O O O Hf Hf Hf O O O O O O Hf O Hf O O O O O O O O O Hf Hf Hf O O O Hf O O O Hf O O Hf Hf Hf O O Hf O O Hf O O Hf O Hf O O In O Sr Sr O Sr Sr Sr O O In Sr O O O", "tags": "10001011111010010011000010101010111011110000100001011100011010100010011012111211221212221212222112122111222112121122222121111112121121222211112211111111111111111", "positions_angstrom": [[0.823, 8.171, 9.658], [2.773, 7.508, 6.029], [5.548, 6.995, 6.833], [3.584, 1.217, 7.774], [2.671, 1.164, 10.534], [3.217, 6.475, 8.539], [9.746, 5.43, 10.569], [3.443, 5.484, 12.498], [4.57, 10.113, 9.475], [8.655, 10.413, 11.023], [8.513, 2.448, 9.052], [2.497, 7.604, 7.629], [2.137, 2.305, 14.695], [8.548, 8.969, 5.871], [0.393, 4.509, 6.608], [6.017, 5.315, 12.906], [6.854, 7.806, 7.345], [10.115, 5.268, 8.971], [3.895, 1.036, 9.349], [1.555, 7.951, 12.136], [9.142, 8.653, 8.442], [6.147, 5.694, 6.072], [2.276, 0.732, 5.642], [8.913, 0.657, 7.408], [0.822, 5.739, 11.092], [10.33, 0.14, 5.264], [4.338, 0.106, 12.329], [8.212, 4.478, 7.315], [2.859, 0.699, 12.136], [4.796, 1.503, 5.492], [9.51, 3.882, 11.079], [2.027, 4.667, 6.561], [2.915, 6.761, 10.084], [1.606, 10.378, 12.682], [4.64, 2.44, 9.812], [0.05, 9.358, 8.862], [5.595, 3.741, 9.592], [8.547, 1.516, 11.576], [7.482, 0.131, 9.692], [10.253, 7.981, 19.043], [6.69, 4.342, 6.772], [7.545, 0.778, 5.148], [4.416, 7.71, 5.877], [2.776, 3.269, 6.152], [0.579, 9.135, 12.832], [5.593, 3.934, 7.914], [2.401, 5.958, 5.594], [9.656, 5.201, 7.423], [9.346, 6.672, 6.812], [9.694, 9.546, 12.122], [8.824, 0.057, 5.876], [4.866, 5.884, 11.853], [1.493, 7.21, 10.724], [5.276, 7.402, 11.579], [1.202, 10.078, 5.969], [2.55, 5.073, 8.05], [4.798, 6.534, 8.193], [8.795, 6.494, 11.181], [4.835, 4.923, 10.43], [6.364, 1.635, 5.905], [6.902, 3.523, 10.537], [6.475, 1.238, 7.487], [8.383, 2.813, 10.622], [3.366, 1.736, 6.259], [7.773, 1.135, 8.47], [0.888, 9.844, 7.56], [6.092, 5.372, 14.533], [8.456, 7.984, 7.137], [6.737, 3.186, 5.66], [5.625, 3.946, 15.145], [10.013, 10.47, 9.916], [1.851, 8.677, 5.376], [4.488, 1.792, 19.805], [4.66, 2.219, 23.426], [2.79, 2.105, 13.069], [8.35, 9.009, 19.574], [8.124, 3.122, 19.791], [2.908, 1.07, 23.85], [4.21, 9.997, 15.391], [7.381, 9.62, 11.86], [2.906, 10.136, 22.323], [6.412, 10.135, 22.321], [9.251, 6.44, 16.765], [4.659, 3.472, 21.844], [7.626, 5.606, 15.036], [6.411, 8.762, 23.791], [9.909, 8.761, 23.803], [8.17, 8.724, 21.84], [6.383, 9.679, 20.075], [2.907, 6.323, 23.852], [2.396, 2.247, 19.568], [4.659, 0.747, 22.036], [9.907, 4.881, 22.327], [8.159, 6.0, 22.032], [6.41, 1.07, 23.849], [3.072, 10.34, 20.201], [4.089, 8.126, 16.086], [4.659, 7.469, 23.423], [4.848, 5.303, 19.391], [1.151, 8.723, 21.84], [8.161, 3.474, 21.843], [9.866, 10.215, 20.281], [7.929, 3.665, 17.836], [0.608, 4.831, 18.027], [1.158, 0.751, 22.034], [2.906, 4.883, 22.33], [4.658, 5.997, 22.037], [1.168, 3.876, 19.667], [6.569, 4.725, 20.225], [6.41, 3.511, 23.798], [6.532, 1.995, 19.82], [8.161, 0.75, 22.031], [7.602, 8.571, 15.582], [10.181, 2.309, 19.554], [1.158, 3.472, 21.847], [2.905, 8.763, 23.791], [6.409, 6.322, 23.85], [8.161, 2.217, 23.425], [6.409, 4.884, 22.327], [6.054, 3.393, 17.075], [4.66, 8.722, 21.84], [7.783, 7.15, 18.785], [9.761, 4.792, 20.224], [4.552, 9.055, 19.29], [1.241, 0.279, 17.782], [5.737, 8.484, 17.483], [4.568, 0.702, 18.173], [8.161, 7.469, 23.422], [4.336, 7.166, 19.419], [9.905, 3.509, 23.801], [1.017, 0.675, 19.643], [2.999, 0.483, 16.741], [1.156, 7.47, 23.424], [4.626, 3.38, 18.504], [9.906, 6.318, 23.852], [9.909, 10.131, 22.325], [9.909, 1.066, 23.852], [1.156, 5.998, 22.036], [9.643, 6.233, 18.709], [5.379, 6.715, 15.168], [3.21, 9.068, 17.647], [7.213, 6.954, 16.73], [2.909, 3.512, 23.802], [1.158, 2.216, 23.429], [1.492, 0.933, 15.266], [1.237, 3.637, 14.65], [5.557, 9.357, 11.045], [8.479, 10.0, 17.912], [8.148, 7.741, 13.192], [1.664, 6.098, 13.983], [2.92, 4.835, 20.175], [5.287, 1.593, 14.128], [2.503, 3.819, 11.025], [0.101, 8.833, 16.579], [5.822, 5.459, 17.543], [3.481, 2.287, 15.682], [6.82, 10.172, 16.745], [9.747, 4.079, 16.132], [0.131, 8.393, 14.172], [2.394, 7.362, 15.702], [6.553, 1.609, 16.194]]}, "structure_after_r2SCAN": {"cell_angstrom": [10.5, 10.5, 29.0], "elements": "O Si Si O O Si Si O O Si O O Si O O O O O Si O O O O O O O O O Si O O Si O O O Si Si O O O Si O O O Si O O Si O O Si Si Si O Si O O O O Si O O Si Si Si O Si Si O O O O Hf Hf O Hf Hf O O O Hf Hf O O O O O O O O O O Hf O O O Hf Hf Hf O O O O O O Hf O Hf O O O O O O O O O Hf Hf Hf O O O Hf O O O Hf O O Hf Hf Hf O O Hf O O Hf O O Hf O Hf O O In O Sr Sr O Sr Sr Sr O O In Sr O O O", "tags": "10001011111010010011000010101010111011110000100001011100011010100010011012111211221212221212222112122111222112121122222121111112121121222211112211111111111111111", "positions_angstrom": [[0.824, 8.169, 9.631], [2.773, 7.508, 6.029], [5.548, 6.995, 6.833], [3.584, 1.217, 7.774], [2.739, 1.134, 10.519], [3.217, 6.475, 8.539], [9.746, 5.5, 10.553], [3.588, 5.609, 12.485], [4.658, 10.125, 9.415], [8.752, 10.475, 11.048], [8.534, 2.45, 9.04], [2.497, 7.604, 7.629], [2.631, 2.434, 14.621], [8.548, 8.969, 5.871], [0.393, 4.509, 6.608], [6.198, 5.396, 12.752], [6.854, 7.806, 7.345], [10.115, 5.268, 8.971], [3.941, 1.029, 9.336], [1.731, 8.1, 12.039], [9.142, 8.653, 8.442], [6.147, 5.694, 6.072], [2.276, 0.732, 5.642], [8.913, 0.657, 7.408], [0.794, 5.832, 11.147], [10.33, 0.14, 5.264], [4.504, 0.076, 12.249], [8.212, 4.478, 7.315], [3.052, 0.727, 12.113], [4.796, 1.503, 5.492], [9.497, 3.96, 11.083], [2.027, 4.667, 6.561], [2.91, 6.722, 10.079], [1.766, 10.506, 12.735], [4.678, 2.433, 9.81], [0.05, 9.358, 8.862], [5.607, 3.743, 9.585], [8.631, 1.583, 11.565], [7.512, 0.155, 9.717], [10.829, 7.984, 18.776], [6.69, 4.342, 6.772], [7.545, 0.778, 5.148], [4.416, 7.71, 5.877], [2.776, 3.269, 6.152], [0.759, 9.243, 12.791], [5.593, 3.934, 7.914], [2.401, 5.958, 5.594], [9.656, 5.201, 7.423], [9.346, 6.672, 6.812], [9.859, 9.668, 12.115], [8.824, 0.057, 5.876], [4.994, 5.956, 11.78], [1.523, 7.251, 10.714], [5.361, 7.453, 11.398], [1.202, 10.078, 5.969], [2.55, 5.073, 8.05], [4.798, 6.534, 8.193], [8.772, 6.593, 11.049], [4.867, 4.938, 10.399], [6.364, 1.635, 5.905], [6.914, 3.512, 10.527], [6.475, 1.238, 7.487], [8.413, 2.865, 10.598], [3.366, 1.736, 6.259], [7.773, 1.135, 8.47], [0.888, 9.844, 7.56], [6.434, 5.436, 14.365], [8.456, 7.984, 7.137], [6.737, 3.186, 5.66], [6.131, 3.963, 14.961], [10.036, 10.502, 9.882], [1.851, 8.677, 5.376], [5.106, 1.813, 19.612], [5.303, 2.259, 23.193], [3.138, 2.158, 12.979], [8.961, 9.024, 19.369], [8.734, 3.144, 19.574], [3.552, 1.111, 23.617], [4.678, 10.11, 15.241], [7.503, 9.71, 11.909], [3.55, 10.176, 22.09], [7.055, 10.175, 22.088], [9.748, 6.381, 16.494], [5.302, 3.512, 21.611], [7.983, 5.766, 14.753], [7.055, 8.802, 23.558], [10.553, 8.801, 23.569], [8.813, 8.764, 21.606], [7.011, 9.701, 19.863], [3.55, 6.363, 23.618], [3.003, 2.291, 19.205], [5.303, 0.787, 21.802], [10.55, 4.921, 22.094], [8.802, 6.04, 21.798], [7.053, 1.11, 23.616], [3.719, 10.446, 19.988], [4.551, 8.247, 15.938], [5.302, 7.51, 23.19], [5.468, 5.32, 19.202], [1.794, 8.764, 21.606], [8.805, 3.514, 21.609], [10.487, 10.23, 20.047], [8.487, 3.636, 17.613], [1.195, 4.836, 17.758], [1.801, 0.791, 21.801], [3.549, 4.923, 22.096], [5.301, 6.037, 21.803], [1.791, 3.925, 19.413], [7.218, 4.758, 19.995], [7.054, 3.552, 23.564], [7.146, 2.014, 19.629], [8.804, 0.79, 21.798], [8.0, 8.636, 15.426], [10.79, 2.356, 19.353], [1.801, 3.512, 21.614], [3.548, 8.803, 23.558], [7.052, 6.362, 23.617], [8.804, 2.257, 23.192], [7.052, 4.924, 22.093], [6.6, 3.392, 16.863], [5.303, 8.762, 21.606], [8.365, 7.18, 18.565], [10.39, 4.852, 19.98], [5.161, 9.05, 19.131], [1.793, 0.254, 17.641], [6.26, 8.513, 17.327], [5.25, 0.767, 17.945], [8.804, 7.51, 23.189], [4.892, 7.167, 19.178], [10.548, 3.55, 23.568], [1.624, 0.734, 19.47], [3.544, 0.594, 16.651], [1.799, 7.511, 23.191], [5.227, 3.421, 18.331], [10.549, 6.358, 23.618], [10.552, 10.172, 22.092], [10.552, 1.106, 23.619], [1.8, 6.038, 21.802], [10.214, 6.242, 18.432], [5.688, 6.736, 15.034], [3.792, 9.18, 17.545], [7.717, 6.982, 16.551], [3.552, 3.552, 23.569], [1.801, 2.257, 23.196], [1.939, 1.126, 15.262], [1.75, 3.776, 14.511], [5.735, 9.398, 10.949], [9.022, 10.04, 17.713], [8.386, 7.805, 13.143], [1.902, 6.295, 14.037], [3.533, 4.861, 19.949], [5.76, 1.573, 13.908], [2.578, 3.901, 11.16], [0.585, 8.988, 16.436], [6.407, 5.464, 17.337], [4.019, 2.382, 15.525], [7.301, 10.251, 16.629], [10.276, 3.954, 15.965], [0.343, 8.424, 14.089], [2.774, 7.683, 15.573], [7.118, 1.646, 15.91]]}, "run_times": ["melt and quench of 2 cells with the learned potential PET-MAD, 64 runs (161 atoms): 3,834 to 8,552 s each on 4 vCPUs (AMD EPYC).", "r²SCAN relaxation, 128 runs (161 atoms): 103 to 1,333 s each on 16 vCPUs (AMD EPYC, Intel Xeon).", "HSE06 single point, 4 runs (161 atoms): 414 to 574 s each on 16 vCPUs (AMD EPYC)."]}